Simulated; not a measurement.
{"formula": "TlUF5", "space_group": "P2_1/c", "property": "band gap", "method": {"name": "HSE06, without phonons or spin–orbit coupling", "program": "dft", "known_error": "We have no test on such magnets, and in our tests on four magnetic dioxides of actinides HSE06 missed the measured gap by 0.3 eV on average."}, "notes": ["Spin–orbit coupling, which is left out, may narrow this gap.", "In our tests on 202 insulators with thallium, it took 0.15 eV off the gap in the median, and up to 1.0.", "The remaining notes are on the crystal's structure and ground state.", "A real form can lie above another if it is made at high pressure or temperature. DFT can also misrank two forms, as r²SCAN puts rutile above anatase, and hcp Co above bcc.", "The ground state's moments on uranium are the spins alone, without the orbital moments that spin–orbit coupling brings. The real moments on uranium, and their order, may be quite different, or they may vanish.", "r²SCAN+U can choose the wrong magnetic order, or give one to a crystal that really has none."], "caution": "The crystal's structure or ground state is in some doubt; see the notes after the results.", "structure": {"cell": {"a": 8.162, "b": 13.892, "c": 8.251, "beta": 100.69}, "sites": [["Tl", "4e", 0.2155, 0.0151, 0.3114], ["Tl", "4e", 0.2816, 0.0139, 0.7868], ["U", "4e", 0.063, 0.7491, 0.5569], ["U", "4e", 0.495, 0.7494, 0.4217], ["F", "4e", 0.0442, 0.5959, 1.0233], ["F", "4e", 0.0285, 0.1077, 0.897], ["F", "4e", 0.0264, 0.1941, 0.2112], ["F", "4e", 0.2169, 0.6908, 0.8281], ["F", "4e", 0.2201, 0.2247, 0.5111], ["F", "4e", 0.2821, 0.6498, 0.4962], ["F", "4e", 0.3436, 0.6875, 0.1543], ["F", "4e", 0.4056, 0.2033, 0.8084], ["F", "4e", 0.4174, 0.103, 0.1045], ["F", "4e", 0.4842, 0.0951, 0.5576]], "relaxed_in": "r²SCAN+U (U = 1 eV on uranium)", "starting_structure": "a measured one from the Crystallography Open Database"}, "values": {"band_gap_eV": 3.41, "gap_type": "direct", "valence_top_at": "Γ", "conduction_bottom_at": "Γ", "least_direct_gap_eV": 3.41, "band_gap_with_spin_orbit_eV": null, "sizes_of_the_largest_moments_within_atomic_spheres_μB": {"U": 1.66}}, "ground_state": {"method": "r²SCAN+U", "program": "dft", "energy_above_hull_meV_per_atom": 7, "band_gap_eV": 1.83, "band_gap_with_spin_orbit_eV": 1.65, "magnetic_order": "ferromagnetic", "kind_of_order_is_decided_in_this_method": false}, "notes_on_the_results": {"notes": ["Both edges belong to the majority spin.", "HSE06 with spin–orbit coupling isn't set up here for magnets. The change that the coupling makes in r²SCAN+U would leave a gap of 3.23 eV, but what it does to this partly filled shell there needn't hold in HSE06.", "The remaining notes are on the crystal's structure and ground state.", "The crystal lies 7 meV per atom above another structure of this formula, in space group P2_1/c too but with its atoms arranged differently.", "The magnetic order is undecided, since the lowest states are too close to rank with confidence.", "The ground state's band edges weren't searched for again with spin–orbit coupling, so its gap with that may be too wide."]}, "run_times": {"this_property": ["HSE06 single point with band energies, 2 runs (56 atoms, 6 k-points, bands at 7 k-points, spin-polarised): 23 to 49 min each on 32 vCPUs (Intel Xeon).", "PBEsol+U single point, 2 runs (56 atoms, 4 k-points, spin-polarised): 2.1 to 8.0 min each on 4 vCPUs (Intel Xeon).", "PBEsol+U search for the lowest filling of the orbitals (56 atoms, 4 k-points, spin-polarised, light settings): 2.8 min on 16 vCPUs (AMD EPYC).", "Together these used 40 vCPU-hours."]}}